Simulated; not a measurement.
{"property": "energy of a planar fault", "host": "NiAl", "host_structure": "B2", "fault": "antiphase boundary on (1 1 0), with a shift of 1/2[1 -1 1]", "condition": "+3% of normal strain", "series": ["The antiphase boundary on (1 1 0), with a shift of 1/2[1 -1 1] in B2 NiAl, by normal strain"], "definition": "The energy is the excess over the perfect crystal, for each unit of the fault's area. As it relaxed, its two sides moved 0.8 Å sideways from the ideal structure's. The strain lies along the normal, with the plane's lattice held, and the crystal free to shear. Every functional's energy is at r²SCAN's constant normal stress, and counts the work done against that, which is most of the strain's effect, so their agreement on it says little.", "method": "r²SCAN, with plane waves and PAW, in a periodic cell of 24 atoms with no vacuum, and one fault in its 25 Å. Its structure was searched for in the unstrained neutral crystal. The learned potential PET-MAD relaxed 4 shaken starts, and 4 in cells doubled in the plane. r²SCAN relaxed the ideal structure, the potential's lowest and a shake of the best, with the atoms and the cell's third vector free. No atom was added or removed. The best was then shaken and relaxed again with the normal strain, so a quite different form that this favours would be missed. The plane waves faded out smoothly about a cutoff of 480 eV, with Gaussian smearing of 0.2 eV, and energies are taken to zero width. It was relaxed on 14×10×2 (generalised) k-points, and its energy is on 28×20×4 (generalised). The DFT code's search for lower electronic states ran on each final structure, and included magnetic ones. PBEsol, RPBE and LDA repeated it as single points on r²SCAN's structures, at 360, 360 and 360 eV. The structures were scaled by 0.999 for PBEsol, 1.018 for RPBE and 0.989 for LDA, which brings the pure host to that functional's own volume. There is no spin–orbit coupling, and no vibration or temperature. Neighbours are listed out to 3.03 Å, or to 1.22 times the nearest one's distance if that is more.", "known_errors": "This method missed its check against measurements. On 15 faults in eight ordered metals the median error was 41% (57 mJ/m²), 13 were too high, seven of them twofold or more, and only 52 of 75 pairs were in the right order. Cells half as long again moved 14 faults' energies by 1.2 mJ/m² (0.5%) on average, and at most by 9 (2.5%). A search with about three times the starts changed none of 19 boundaries drawn at random. A metal's expansion is an estimate, corrected by the finer mesh's stress and a guessed stiffness, and can differ by 0.05 Å from its relaxed structure's. The effect of strain or of carriers hasn't been checked against measurements.", "fault_energy_mJ_per_m2": {"r2SCAN": 469, "PBEsol": 436, "RPBE": 365, "LDA": 462}, "agreement": "The methods agree on the sign. They span 104, or 24% of their mean size.", "at_the_fault_r2SCAN": {"energy_for_each_cell_of_the_plane_meV": 339.8, "area_of_that_cell_ang2": 11.6, "on_the_coarser_mesh_mJ_per_m2": 464, "expansion_along_the_normal_ang": 0.1, "nearest_inequivalent_atoms": [{"element": "Al", "height_ang": -5.25, "neighbours_ang": "2 Ni at 2.476, 2 Ni at 2.485, 4 Ni at 2.532, 2 Al at 2.864, 3 Al at 2.900, 1 Al at 2.936", "bader_charge_e": 1.84}, {"element": "Ni", "height_ang": -5.24, "neighbours_ang": "2 Al at 2.476, 2 Al at 2.485, 4 Al at 2.532, 2 Ni at 2.864, 1 Ni at 2.877, 1 Ni at 2.912, 2 Ni at 2.923", "bader_charge_e": -1.83}, {"element": "Ni", "height_ang": -3.16, "neighbours_ang": "4 Al at 2.480, 2 Al at 2.496, 2 Al at 2.533, 2 Ni at 2.864, 1 Ni at 2.877, 1 Ni at 2.896, 1 Ni at 2.909, 1 Ni at 2.922", "bader_charge_e": -1.89}, {"element": "Al", "height_ang": -3.15, "neighbours_ang": "4 Ni at 2.480, 2 Ni at 2.515, 2 Ni at 2.531, 3 Al at 2.865, 1 Al at 2.871, 1 Al at 2.899, 1 Al at 2.936", "bader_charge_e": 1.87}, {"element": "Al", "height_ang": -1.12, "neighbours_ang": "2 Ni at 2.475, 2 Ni at 2.486, 2 Ni at 2.496, 1 Ni at 2.553, 2 Al at 2.801, 3 Al at 2.865, 1 Al at 2.871", "bader_charge_e": 1.74}, {"element": "Ni", "height_ang": -1.08, "neighbours_ang": "2 Al at 2.475, 2 Al at 2.486, 2 Al at 2.515, 1 Al at 2.553, 2 Ni at 2.741, 2 Ni at 2.864, 1 Ni at 2.896, 1 Ni at 2.909", "bader_charge_e": -1.72}, {"element": "Al", "height_ang": 1.15, "neighbours_ang": "2 Ni at 2.475, 2 Ni at 2.486, 2 Ni at 2.496, 1 Ni at 2.553, 2 Al at 2.801, 3 Al at 2.865, 1 Al at 2.871", "bader_charge_e": 1.74}, {"element": "Ni", "height_ang": 5.27, "neighbours_ang": "2 Al at 2.476, 2 Al at 2.485, 4 Al at 2.532, 2 Ni at 2.864, 1 Ni at 2.877, 1 Ni at 2.912, 2 Ni at 2.923", "bader_charge_e": -1.83}, {"element": "Al", "height_ang": 5.29, "neighbours_ang": "2 Ni at 2.476, 2 Ni at 2.485, 4 Ni at 2.532, 2 Al at 2.864, 3 Al at 2.900, 1 Al at 2.936", "bader_charge_e": 1.84}]}, "perfect_crystal_r2SCAN": {"space_group": "Pm-3m (221)", "unstrained_cell_to_which_the_indices_refer": {"a_ang": 2.864, "b_ang": 2.864, "c_ang": 2.864, "alpha": 90.0, "beta": 90.0, "gamma": 90.0}, "bulk_modulus_at_fixed_shape_and_sites_GPa": 176, "stress_xx_yy_zz_GPa_tension_positive": [3.9, 1.5, 8.8], "atoms": [{"element": "Ni", "neighbours_ang": "4 Al at 2.480, 4 Al at 2.530, 2 Ni at 2.864, 4 Ni at 2.907", "bader_charge_e": -1.84}, {"element": "Al", "neighbours_ang": "4 Ni at 2.480, 4 Ni at 2.530, 2 Al at 2.864, 4 Al at 2.907", "bader_charge_e": 1.84}]}, "structure_r2SCAN": {"space_group": "C2/m (12)", "cell_ang": [[2.864, 0.0, 0.0], [0.0, 4.05, 0.0], [-1.432, -2.875, 25.127]], "atoms_ang": ["Ni -0.002 2.459 0.987", "Al 1.430 0.434 0.986", "Ni -0.002 0.431 3.074", "Al 1.430 2.457 3.070", "Ni -0.002 2.461 5.151", "Al 1.430 0.436 5.161", "Ni -0.002 0.444 7.252", "Al 1.430 2.463 7.238", "Ni -0.002 2.437 9.327", "Al 1.430 0.412 9.338", "Ni -0.002 0.403 11.406", "Al 1.430 2.435 11.371", "Ni 1.430 -0.384 13.607", "Al -0.002 1.635 13.642", "Ni 1.430 1.633 15.686", "Al -0.002 -0.393 15.675", "Ni 1.430 -0.424 17.761", "Al -0.002 1.606 17.775", "Ni 1.430 1.608 19.861", "Al -0.002 -0.417 19.852", "Ni 1.430 -0.411 21.939", "Al -0.002 1.613 21.942", "Ni 1.430 1.611 24.026", "Al -0.002 -0.414 24.027"]}, "run_times": ["r²SCAN relaxation of the perfect crystal, in the DFT code (2 atoms): 16 s on 8 vCPUs (AMD EPYC).", "a search of a boundary's structures on the learned potential PET-MAD (24 atoms): 40 s on 16 vCPUs (AMD EPYC).", "r²SCAN relaxation of a fault, with single points of it and of the perfect crystal, in the DFT code (24 atoms): 543 s on 16 vCPUs (AMD EPYC).", "r²SCAN relaxation of a fault under its strain or carriers, with single points of it and of the perfect crystal, in the DFT code (24 atoms): 731 s on 16 vCPUs (AMD EPYC).", "PBEsol search for the perfect crystal's volume, in the DFT code (2 atoms): 5 s on 8 vCPUs (AMD EPYC).", "PBEsol single points on r²SCAN's structures, in the DFT code (24 atoms): 266 s on 16 vCPUs (AMD EPYC).", "RPBE search for the perfect crystal's volume, in the DFT code (2 atoms): 7 s on 8 vCPUs (AMD EPYC).", "RPBE single points on r²SCAN's structures, in the DFT code (24 atoms): 209 s on 16 vCPUs (AMD EPYC).", "LDA search for the perfect crystal's volume, in the DFT code (2 atoms): 6 s on 8 vCPUs (AMD EPYC).", "LDA single points on r²SCAN's structures, in the DFT code (24 atoms): 310 s on 16 vCPUs (Intel Xeon)."]}